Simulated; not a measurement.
{"formula": "Ba2ScAlTe5", "space_group": "Cmc2_1", "property": "effective masses", "method": {"name": "r²SCAN+rVV10 without spin–orbit coupling or phonons, as the bare bands' conductivity masses, averaged over each edge's carriers at 300 K", "program": "The DFT code and BoltzTraP2 26.3.1", "known_error": "In our tests against HSE06 with spin–orbit coupling, r²SCAN's mean masses were 8% off for the electrons of 12 semiconductors and 13% off for the holes of nine, which were mostly too light."}, "notes": ["A carrier's mass is the harmonic mean over directions.", "The distance to the next band is the least at one k-point, among the states within 0.1 eV of the edge.", "Spin–orbit coupling on its heavy atoms can change the masses markedly.", "Coordinates of k are in the reciprocal axes of the conventional cell.", "The remaining notes are on the crystal's structure and ground state.", "The gap in r²SCAN+rVV10 is typically 20 to 30% too narrow, by our tests.", "With spin–orbit coupling a gap in r²SCAN+rVV10 is usually too narrow, so it needn't be nearer the real one than the gap without."], "structure": {"cell": {"a": 4.408, "b": 19.972, "c": 14.038}, "sites": [["Ba", "4a", 0, 0.1219, 0], ["Ba", "4a", 0, 0.1288, 0.3675], ["Sc", "4a", 0, 0.2065, 0.6626], ["Al", "4a", 0, 0.4367, 0.2573], ["Te", "4a", 0, 0.0496, 0.6493], ["Te", "4a", 0, 0.2952, 0.0271], ["Te", "4a", 0, 0.3093, 0.3109], ["Te", "4a", 0, 0.3479, 0.6819], ["Te", "4a", 0, 0.5004, 0.4161]], "relaxed_in": "r²SCAN+rVV10", "starting_structure": "a calculated one from the Alexandria database"}, "values": {"electron_mass_mₑ": 0.56, "electron_masses_by_direction_mₑ": {"along a": 0.28, "along c": 0.8, "along b": 1.8}, "electron_density_of_states_mass_mₑ": 0.68, "effective_density_of_conduction_states_at_300_K_per_cm3": 1.4e+19, "conduction_bottom_at": "zone-boundary point k = (0, 1, 0)", "distance_to_the_next_conduction_band_eV": 0.17, "hole_mass_mₑ": 0.88, "hole_masses_by_direction_mₑ": {"along b": 0.48, "along c": 1.4, "along a": 1.6}, "hole_density_of_states_mass_mₑ": 1.1, "effective_density_of_valence_states_at_300_K_per_cm3": 2.9e+19, "valence_top_at": "Γ", "distance_to_the_next_valence_band_eV": 0.0}, "ground_state": {"method": "r²SCAN+rVV10", "program": "dft", "energy_above_hull_meV_per_atom": 7, "magnetic_order": "none"}, "run_times": {"this_property": ["r²SCAN+rVV10 single point with band energies, 6 runs (18 atoms, 20 k-points): from 23 s (bands at 28 k-points) to 2.0 min (bands at 320 k-points) on 16 vCPUs (AMD EPYC), summing to 8.1 min.", "BoltzTraP2, band interpolation and Boltzmann transport (18 atoms, 9 bands, 487 irreducible k-points): 14 s on 4 vCPUs (Intel Xeon).", "Together these used 2.2 vCPU-hours."]}}